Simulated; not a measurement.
{"formula": "LuC2", "space_group": "I4/mmm", "property": "Bader charges", "method": {"name": "r²SCAN, with Bader's analysis of the density", "program": "our DFT code", "known_error": "In our tests on over 100 crystals, our DFT code's and VASP's mean charges of an element differed by 0.01 e in the median, and by about 0.3 e at most, in perchlorates, where our DFT code's match a calculation with all the electrons."}, "notes": ["A Bader charge is not an oxidation state: in a salt it's usually smaller, and in an alloy it also counts how the atoms share the space.", "Our own script averages the atoms' charges, and gives any maximum of the density on a bond between two like atoms of a non-metal or metalloid to those atoms.", "Electrons between the atoms, as in an electride, count as an atom's unless the density has a maximum there."], "caution": "The crystal's structure or ground state is in some doubt; see the notes after the results.", "structure": {"cell": {"a": 3.557, "c": 6.021}, "sites": [["Lu", "2a", 0, 0, 0], ["C", "4e", 0, 0, 0.3922]], "relaxed_in": "r²SCAN", "starting_structure": "a calculated one from the Materials Project"}, "values": {"mean_charges_e": {"Lu": 1.94, "C": -0.97}, "mean_basin_volumes_Å3": {"Lu": 12.6, "C": 12.7}}, "ground_state": {"method": "r²SCAN", "program": "our DFT code", "energy_above_hull_meV_per_atom": 102, "magnetic_order": "none"}, "notes_on_the_results": {"notes": ["The remaining notes are on the crystal's structure and ground state.", "Learned potentials relaxed some other structures of this formula and put them higher, and DFT didn't calculate them, so one may still be lower."]}, "run_times": {"this_property": ["Our DFT code, r²SCAN single point with Bader charges (3 atoms, 5,488 k-points): 10 s on 4 vCPUs (AMD EPYC)."]}}